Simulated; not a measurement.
{"formula": "LiOH", "space_group": "P4/nmm", "property": "relaxed structure and ground state", "method": {"name": "B3LYP", "program": "dft", "in_general": "The crystal is relaxed with density functional theory in a plane-wave PAW code, using B3LYP, a hybrid functional that was fitted to molecules, with a fifth of exact exchange, with spin. DFT starts from a learned potential's guess (PET-MAD or PET-OMat) where that lies near the starting structure, and from the starting structure too where the guess goes far. A few collinear magnetic orders are tried wherever a moment survives, and the relaxation keeps the starting symmetry unless such an order lowers it. All this is at 0 K, for perfectly ordered crystals, without zero-point energy, spin–orbit coupling, a Hubbard U or long-range dispersion forces. Here r²SCAN relaxes each crystal first and searches its magnetic orders. B3LYP then relaxes it again on a coarser k-mesh, and its energy is corrected to the usual mesh by the change that r²SCAN shows between the two. In HSE06, where we tested it, that leaves an error of about 2 meV per atom in an insulator, and up to 20 in a metal. Where both functionals give a crystal no moments and a gap of over 0.15 eV, and r²SCAN shows that the coarser mesh displaces its structure, that is corrected in the same way."}, "structure": {"origin_choice": 2, "cell": {"a": 3.534, "c": 4.772}, "sites": [["Li", "2a", 0.75, 0.25, 0], ["O", "2c", 0.25, 0.25, 0.1769], ["H", "2c", 0.25, 0.25, 0.3775]], "relaxed_in": "B3LYP", "starting_structure": "a measured one from the Crystallography Open Database", "before_relaxation": {"space_group": "P4/nmm", "origin_choice": 2, "cell": {"a": 3.546, "c": 4.334}, "sites": [["Li", "2a", 0.75, 0.25, 0], ["O", "2c", 0.25, 0.25, 0.1941], ["H", "2c", 0.25, 0.25, 0.4072]]}}, "values": {"volume_Å3_per_atom": 9.93, "density_g_per_cm3": 1.33, "formation_energy_eV_per_atom": -1.707, "band_gap_eV": 5.98, "least_direct_gap_eV": 5.98, "magnetic_order": "none"}, "measured": ["Measured at an unlisted temperature: a = 3.546 Å and c = 4.334 Å (Wyckoff, Crystal Structures, volume 1, 1963; COD 9008958). The relaxed volume is 9.4% larger. In the measured cell, the relaxed fractional coordinates put every atom but H within 0.08 Å of its measured place, and every H within 0.13 Å. A measured place of H is often rough, above all where it was found with X-rays, which hardly see H and put it too near the atom that it is bonded to."], "notes_on_the_results": {"notes": ["Relaxed LiOH: space group P4/nmm, 6 atoms in the primitive cell, 9.93 Å³ per atom, 1.33 g/cm³", "Neighbours: Li has 4 O at 1.96 Å [LiO₄, with angles of 101 and 129°]. O has 1 H at 0.96 Å and 4 Li at 1.96 Å. H has 1 O at 0.96 Å. The shortest Li–Li distance is 2.50 Å.", "The strongest bonds, judged by their lengths, form layers, and the shortest contact between those is H–H at 2.76 Å. Between atoms other than H it is O–O at 3.97 Å.", "Formation energy: −1.707 eV per atom, from bcc Li (space group Im-3m), O₂ molecules and H₂ molecules.", "Magnetism: no moments.", "r²SCAN had relaxed the crystal to 8.79 Å³ per atom.", "Band gap (B3LYP): 5.98 eV, direct, at Γ. On this structure r²SCAN's gap is 4.51 eV, and direct."]}, "run_times": {"this_calculation": ["r²SCAN single point, 3 runs (6 atoms): from 2 s (64 k-points) to 3 s (640 k-points) on 4 vCPUs (AMD EPYC), summing to 8 s.", "r²SCAN relaxation, 2 runs (6 atoms): 3 s (720 k-points, 2 steps) and 4 s (192 k-points, 9 steps) on 4 vCPUs (AMD EPYC).", "B3LYP relaxation, 2 runs (6 atoms, 64 k-points): 4 s (2 steps) and 10 s (10 steps) on 16 vCPUs (AMD EPYC).", "r²SCAN single point with band energies, 2 runs (6 atoms, 150 k-points): 2 s (bands at 3 k-points) and 3 s (bands at 100 k-points) on 4 vCPUs (AMD EPYC).", "B3LYP single point (6 atoms, 108 k-points): 3 s on 16 vCPUs (AMD EPYC).", "Together these used 5.9 vCPU-minutes."]}}